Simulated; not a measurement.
{"formula": "ThRh2Cd", "space_group": "P4/mmm", "property": "Bader charges", "method": {"name": "r²SCAN, with Bader's analysis of the density", "program": "our DFT code", "known_error": "In our tests on over 100 crystals, our DFT code's and VASP's mean charges of an element differed by 0.01 e in the median, and by about 0.3 e at most, in perchlorates, where our DFT code's match a calculation with all the electrons."}, "notes": ["A Bader charge is not an oxidation state: in a salt it's usually smaller, and in an alloy it also counts how the atoms share the space.", "Our own script averages the atoms' charges, and gives any maximum of the density on a bond between two like atoms of a non-metal or metalloid to those atoms.", "Electrons between the atoms, as in an electride, count as an atom's unless the density has a maximum there.", "The values leave out spin–orbit coupling."], "caution": "The crystal's structure or ground state is in some doubt; see the notes after the results.", "values": {"mean_charges_e": {"Th": 1.62, "Rh": -0.86, "Cd": 0.1}, "mean_basin_volumes_Å3": {"Th": 19.5, "Rh": 19.6, "Cd": 17.2}}, "structure": {"cell": {"a": 4.513, "c": 3.727}, "sites": [["Th", "1a", 0, 0, 0], ["Rh", "2e", 0, 0.5, 0.5], ["Cd", "1c", 0.5, 0.5, 0]], "relaxed_in": "r²SCAN", "starting_structure": "a calculated one from the Open Quantum Materials Database"}, "ground_state": {"method": "r²SCAN", "program": "our DFT code", "energy_above_hull_meV_per_atom": 0, "magnetic_order": "none"}, "notes_on_the_results": {"notes": ["The remaining notes are on the crystal's structure and ground state.", "Learned potentials relaxed some other structures of this formula and put them higher, and DFT didn't calculate them, so one may still be lower."]}, "run_times": {"this_property": ["Our DFT code, r²SCAN single point with Bader charges (4 atoms, 2,816 k-points): 41 s on 4 vCPUs (Intel Xeon)."]}}